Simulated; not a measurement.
{"formula": "SrPt3P", "space_group": "P4mm", "property": "optical response and colour of a metal", "method": {"name": "r²SCAN", "program": "dft", "known_error": "In our tests on 21 metals, its reflectance near 633 nm missed the measured one by 4 percentage points in the median, but by 19 to 28 in copper, TiN and AuAl₂, and in an earlier test by 38 in VN."}, "notes": ["The spectrum is that of independent particles, without local fields or spin–orbit coupling. The free electrons' damping isn't calculated, but taken as 0.1 eV. The transitions between bands are smeared by 0.1 eV, and their lifetimes, which would smooth peaks and dips, are left out.", "A reflectance is a flat surface's at normal incidence, and the colour is that of its mirror reflection in daylight. They and ε are means over polarisations. The film is free-standing and has that mean ε, and the sunlight is AM1.5G. The sphere is far smaller than the wavelength, and a value for a range is a mean over photon energy.", "The lowest plasmon is taken as the first energy at which ε₁ rises through zero with an ε₂ under 2, or under 5 if that zero is sharp. The strongest peak of energy loss can lie far higher. Over 8 eV ε₁ often grazes zero, so the plasmon can be many eV wide, and another zero could have counted. Its energy hasn't been tested against measurement."], "structure": {"cell": {"a": 4.131, "c": 5.375}, "sites": [["Sr", "1a", 0, 0, 0], ["Pt", "1b", 0.5, 0.5, 0.1412], ["Pt", "2c", 0.5, 0, 0.5043], ["P", "1b", 0.5, 0.5, 0.7231]], "relaxed_in": "r²SCAN", "starting_structure": "a guess, made by putting other elements into another crystal's structure, and relaxing or resizing it with learned potentials"}, "values": {"unscreened_plasma_energy_of_free_electrons_eV": 4.72, "least_unscreened_plasma_energy_over_polarisations_eV": 4.2, "polarisation_of_plasmon_and_onset": "along c", "lowest_plasmon_eV": 14.88, "interband_onset_eV": null, "reflectance_percent": {"450 nm": 53, "550 nm": 56, "633 nm": 56, "650 nm": 57}, "permittivity_at_633_nm": {"ε1": -3.4, "ε2": 18}, "interband_ε2": {"0.5 eV": 39, "0.75 eV": 27, "1 eV": 19, "1.25 eV": 25, "1.5 eV": 33, "2 eV": 18, "3 eV": 10, "5 eV": 5.7}, "plasmonic_quality_−ε1/ε2_at_633_nm": 0.19, "colour_CIELAB": {"L*": 79, "a*": -1, "b*": 3, "C*": 3}, "sunlight_absorbed_by_an_opaque_piece_percent": 41, "daylight_through_a_10_nm_film_percent": 26, "width_of_hyperbolic_range_eV": 0.0, "absorption_of_a_small_sphere_in_water_um2_per_um3": {"400 to 700 nm": 19, "700 to 1350 nm": 5.0}, "mean_interband_ε2_from_800_to_2500_nm": 27}, "ground_state": {"method": "r²SCAN", "program": "dft", "energy_above_hull_meV_per_atom": 9, "magnetic_order": "none"}, "notes_on_the_results": {"notes": ["The free electrons' plasma energy is 4.72 eV (4.2 across c and 5.6 along c). The plasmon is given for light polarised along c, where the crystal conducts best. That polarisation's ε₁ first rises through zero at 1.16 eV, but with an ε₂ of 19 that is too damped to count as a plasmon. The lowest zero that is sharp, or has little loss, is the plasmon at 14.88 eV.", "Up to 8 eV, the mean ε₂ of the transitions between bands has a local peak of 33 at 1.5 eV. For light polarised along c, the ε₂ of the transitions between bands is already over 1 at 0.3 eV, the lowest energy that is looked at, so no onset is given. A clear window, in which it stays under 1 just above the plasmon, is looked for only where the plasmon lies under 5 eV.", "At 633 nm, depending on the polarisation, it reflects 54% across c and 59% along c, a contrast of 5 points.", "The absorption of a small sphere of it in water has no strong, clear peak between 0.5 and 5 eV, but rises to 71 μm² per μm³ by 5 eV. The sphere's plasmon needs ε₁ near −3.5 and a small ε₂.", "From 5.10 eV to 5.50 eV, ε₁ is negative for one polarisation and positive for another, and that is the widest of several such stretches. But to count as hyperbolic it has to be larger in size than ε₂ in both, and no such range is 0.05 eV wide. Within that stretch it comes nearest at 5.19 eV, where ε is −0.31 + 5.2i across c and 0.32 + 4.9i along c.", "The remaining notes are on the crystal's structure and ground state.", "The crystal lies 9 meV per atom above another structure of this formula, one from our own calculations in space group P4/nmm."]}, "run_times": {"this_property": ["r²SCAN single point with independent-particle optics (5 atoms, 640 k-points, 320-point k-mesh for the optics, 84 bands, k·p interpolation between the k-points): 62 s on 4 vCPUs (Intel Xeon)."]}}